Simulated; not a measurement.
{"material": "amorphous In₆₄Zn₂₁Ga₉Sn₆ oxide", "nominal_atomic_percent": {"Ga": 3.71, "In": 26.39, "O": 58.76, "Sn": 2.47, "Zn": 8.66}, "how_its_cells_were_made": "The learned potential PET-MAD-S 1.6 cooled 6 melts of about 100 atoms (starting temperature 3000 to 3400 K) at 65 to 200 K/ps, with its pressure corrected to DFT's, to 45% of their starting temperature, and then to 300 K in a few ps. VASP, in r²SCAN+rVV10 without spin, then relaxed each glass's atoms and volume at 0 K. Springs kept the hot anions from pairing. So fast a quench leaves more disorder than a real glass has, and the composition may really crystallise or unmix.", "cells": 6, "density": {"method": "The volume that VASP's r²SCAN+rVV10 gave after the learned potential's quench.", "known_error": "It was 4% from the measured density (root mean square) in 45 oxide glasses and dense films.", "g_per_cm3": 6.56}, "thermal_conductivity": {"method": "Calculated by the harmonic theory of Allen and Feldman, in r²SCAN+rVV10 without spin, by our plane-wave PAW DFT code. That relaxed each cell's atoms again at its volume, to 0.003 eV/Å, and found its force constants by perturbation theory, at 500 eV and Γ. They were interpolated to 4×4×4 wavevectors, with the long-ranged forces of the Born charges. A mode's diffusivity sums its couplings to the others by the heat flux, and we gave that sum's delta function a Gaussian's standard deviation of 0.97 to 1 meV, which is four spacings of the lower half of the modes. The modes have Bose–Einstein statistics, and the structure is frozen at every temperature. Anharmonicity, the long free paths of sound waves, any electrons' heat and a film's interfaces are left out.", "known_error": "It usually reads low, and it failed its check on films. For about 55 bulk oxide glasses at room temperature, it gave a median 0.8 of the measured value, and 0.65 to 1.1 for eight in ten. About a quarter of those were measured as diffusivities, which we multiplied by our own heat capacities. For 19 oxide and nitride films the median was 0.8 too, but that range was 0.5 to 1.6, and it predicted the changes between one laboratory's films no better than assuming none. In–Zn and In–Ga–Zn oxides read 0.45 to 0.75, and no oxide of Hf or Zr could be checked. Other temperatures are nearly unchecked, and the cold values can be much lower still, as Si₃N₄'s was at 100 K.", "numerical_tests": "In tests on three to fourteen oxide cells each, other k-points, a higher cutoff or HSE06 moved the value at 300 K by under 2%. Twice the atoms moved Al₂O₃'s by 2%, and SiO₂'s by −1 ± 8%. VASP's force constants, with our own sum, agreed within 3% in two cells.", "cautions": ["Some of these results are doubtful; see the notes after them."], "at_300_k_w_per_m_k": 0.817, "its_standard_error_over_the_cells": 0.01, "by_cell_at_300_k_w_per_m_k": {"1": 0.79, "2": 0.843, "3": 0.789, "4": 0.824, "5": 0.786, "6": 0.869}, "thermal_diffusivity_at_300_k_mm2_per_s": 0.32, "by_temperature_w_per_m_k": {"100 K": 0.465, "150 K": 0.609, "200 K": 0.706, "250 K": 0.772, "300 K": 0.817, "400 K": 0.87, "500 K": 0.898, "600 K": 0.915}, "notes_on_the_results": {"cautions": ["In cells 4 and 6, the Bragg reflections are near or over our limit for a glass, so there may be some crystalline order."]}}, "minimum_thermal_conductivity": {"method": "Cahill and Pohl's formula, for comparison, with the speeds of sound from Voigt's averages of VASP's r²SCAN+rVV10 elastic constants. For those a learned potential proposed how the ions follow a strain.", "known_error": "For about 75 oxides and nitrides, the value at 300 K was a median 1.0 times the measured one, and 0.7 to 1.6 for eight in ten. Such cells' Young's moduli average about a fifth under the measured ones, so the speeds are probably a tenth low.", "longitudinal_and_transverse_speeds_km_per_s": [5.1, 2.56], "at_300_k_w_per_m_k": 0.92, "at_high_temperature_w_per_m_k": 1.0}, "thermodynamics": {"method": "Our harmonic sums over the same r²SCAN+rVV10 modes of our DFT code, at constant volume.", "known_error": "They weren't checked against measurements. They leave out anharmonicity, expansion, the glass transition and the configurational entropy.", "heat_capacity_j_per_g_k": {"100 K": 0.177, "150 K": 0.256, "200 K": 0.315, "250 K": 0.358, "300 K": 0.389, "400 K": 0.426, "500 K": 0.447, "600 K": 0.459}, "vibrational_entropy_at_300_k_j_per_k_and_mole_of_atoms": 22.3, "zero_point_energy_mev_per_atom": 60.7}, "vibrations": {"method": "Our sums over the same harmonic r²SCAN+rVV10 modes and Allen–Feldman diffusivities of our DFT code, with the cells pooled. A participation ratio is 1 where all atoms share a mode's energy equally.", "known_error": "They weren't checked against measurements. In four cells of various glasses, VASP's wavenumbers agreed within about 5 cm⁻¹ (root mean square). So small a cell describes the lowest band poorly, and overstates a localised mode's participation ratio.", "columns": ["per cent of the modes", "their mean diffusivity in mm²/s", "per cent of the conductivity at 300 K", "their mean participation ratio at Γ", "per cent of the infrared intensity at Γ, by the Born charges of every cell"], "by_wavenumber_per_cm": {"0 to 50": [1.9, 0.874, 6.6, 0.18, 0.3], "50 to 100": [9.4, 0.469, 17.2, 0.29, 1.4], "100 to 150": [12.9, 0.412, 20.2, 0.32, 2.2], "150 to 200": [10.0, 0.389, 14.4, 0.36, 4.3], "200 to 250": [8.6, 0.284, 8.8, 0.36, 4.9], "250 to 300": [7.5, 0.189, 4.8, 0.34, 9.0], "300 to 350": [6.6, 0.225, 4.7, 0.28, 14.6], "350 to 400": [6.5, 0.245, 4.8, 0.25, 14.3], "400 to 450": [6.5, 0.279, 5.1, 0.26, 17.6], "450 to 500": [7.0, 0.27, 4.9, 0.28, 11.2], "500 to 550": [6.6, 0.239, 3.8, 0.26, 7.0], "550 to 600": [6.2, 0.194, 2.6, 0.22, 5.0], "600 to 650": [5.0, 0.149, 1.5, 0.16, 3.9], "650 to 700": [3.3, 0.076, 0.4, 0.09, 2.3], "700 to 750": [1.5, 0.035, 0.1, 0.04, 1.3], "750 to 800": [0.5, 0.015, 0.0, 0.02, 0.7]}}, "dielectric_response": {"method": "Perturbation theory in r²SCAN+rVV10 by our DFT code, on a shifted 2×2×2 mesh, with the ions' part from the harmonic modes at Γ. One soft mode can dominate that part in a cell, so these are medians over every cell.", "known_error": "These weren't themselves checked against measurements. In 356 oxide cells both constants were a median 2% above those of a method in VASP, whose static constant erred by about 25% against measured oxides. That one was 1.6 to 1.8 times too high for five of nine films with much La or Zr, and only 0.4 to 0.6 of the four highest measured constants, those of Nb₂O₅, SrTa₂O₆, LaLuO₃ and a bismuth borate.", "electronic_dielectric_constant": 4.39, "static_dielectric_constant": 15.8, "mean_born_charges_e": {"Ga": 2.93, "In": 3.24, "O": -2.12, "Sn": 3.92, "Zn": 2.16}}, "notes_on_the_results": {"remarks": ["1 of the 6 melts showed Bragg peaks at first, and ended amorphous only when cooled again, faster."]}, "run_times": ["r²SCAN+rVV10 relaxation, perturbation theory with a field and Allen–Feldman sums in our DFT code, 6 runs (97 to 102 atoms): 609 to 924 s each on 16 vCPUs (AMD EPYC)."]}